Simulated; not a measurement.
{"material": "amorphous Sn₄₉Ga₄₀In₁₁ oxide", "nominal_atomic_percent": {"Ga": 14.57, "In": 4.01, "O": 63.57, "Sn": 17.85}, "how_its_cells_were_made": "The learned potential PET-MAD-S 1.6 cooled 6 melts of about 98 atoms (starting temperature 3200 to 3800 K) at 69 to 84 K/ps, with its pressure corrected to DFT's, to 45% of their starting temperature, and then to 300 K in a few ps. VASP, in r²SCAN+rVV10 without spin, then relaxed each glass's atoms and volume at 0 K. Springs kept the hot anions from pairing. So fast a quench leaves more disorder than a real glass has, and the composition may really crystallise or unmix.", "cell": "Number 5 of 6. One cell's values scatter about the glass's.", "atoms_in_the_cell": {"Ga": 15, "In": 3, "O": 63, "Sn": 18}, "structure": {"method": "A learned potential's quench, last relaxed in r²SCAN+rVV10 by our DFT code.", "cubic_cell_side_angstrom": 10.715, "positions_angstrom": {"Ga": [[0.82, 0.14, 10.07], [3.13, 0.37, 7.56], [0.95, 3.89, 9.39], [7.74, 0.69, 7.57], [5.3, 6.26, 8.19], [6.97, 3.59, 8.63], [3.84, 3.53, 7.35], [3.29, 7.08, 2.68], [10.12, 9.48, 6.05], [3.85, 4.14, 4.2], [9.02, 2.16, 10.12], [6.35, 2.51, 0.95], [8.03, 5.63, 10.38], [0.29, 5.37, 1.43], [0.37, 6.72, 4.3]], "In": [[2.61, 6.22, 6.97], [4.82, 5.01, 1.05], [7.92, 8.06, 8.12]], "O": [[5.92, 7.78, 8.97], [8.44, 9.0, 5.43], [7.51, 1.76, 9.0], [3.97, 9.46, 7.54], [4.99, 1.27, 0.95], [8.0, 1.81, 1.05], [6.55, 6.26, 0.57], [8.34, 3.88, 10.02], [8.29, 3.67, 6.99], [5.01, 8.22, 2.24], [0.76, 6.1, 6.0], [1.42, 0.38, 8.26], [2.68, 10.32, 5.4], [3.24, 4.52, 5.87], [2.54, 3.06, 8.81], [3.31, 3.42, 1.12], [4.55, 7.0, 6.58], [6.15, 8.38, 4.87], [9.47, 0.15, 7.58], [4.21, 5.49, 3.08], [9.89, 0.6, 0.08], [8.89, 0.35, 3.5], [3.74, 9.44, 10.56], [5.25, 10.65, 5.24], [1.26, 6.05, 2.87], [8.7, 8.76, 1.43], [2.08, 7.42, 8.64], [5.48, 3.4, 10.22], [9.14, 5.35, 1.43], [0.08, 3.23, 2.84], [2.05, 1.18, 0.31], [10.05, 8.35, 7.54], [8.38, 3.07, 4.06], [5.7, 3.21, 7.24], [3.87, 5.16, 8.4], [10.69, 3.07, 5.9], [4.39, 0.85, 8.93], [2.72, 2.69, 3.71], [3.01, 7.95, 4.37], [3.26, 1.87, 6.52], [8.9, 7.12, 9.69], [0.86, 0.7, 2.92], [8.28, 6.49, 6.78], [2.18, 8.55, 1.99], [10.5, 2.49, 8.94], [0.74, 3.8, 0.49], [7.5, 1.22, 5.81], [0.3, 8.59, 4.53], [6.43, 3.95, 2.06], [7.55, 6.84, 3.04], [9.42, 5.76, 4.51], [6.62, 10.36, 2.63], [0.11, 0.46, 5.48], [6.85, 9.86, 7.88], [6.81, 5.41, 8.74], [5.2, 2.77, 4.47], [6.37, 9.66, 0.21], [3.52, 0.06, 2.98], [0.79, 6.53, 0.08], [6.79, 5.07, 4.74], [0.1, 5.22, 8.35], [3.47, 6.54, 0.8], [0.74, 9.05, 10.18]], "Sn": [[8.5, 10.68, 1.55], [2.35, 7.94, 0.01], [3.82, 1.24, 4.65], [5.25, 9.65, 9.16], [4.33, 8.79, 5.65], [6.87, 7.96, 1.51], [0.1, 7.3, 9.05], [7.56, 6.98, 5.01], [1.68, 2.44, 1.94], [0.13, 1.54, 7.21], [9.81, 4.94, 6.51], [3.74, 2.2, 10.28], [8.03, 4.79, 3.0], [6.9, 3.2, 5.55], [7.15, 10.31, 4.58], [4.77, 10.1, 1.58], [10.13, 1.87, 4.1], [1.79, 9.69, 3.62]]}}, "density": {"method": "The volume that VASP's r²SCAN+rVV10 gave after the learned potential's quench.", "known_error": "It was 4% from the measured density (root mean square) in 45 oxide glasses and dense films.", "g_per_cm3": 6.12}, "thermal_conductivity": {"method": "Calculated by the harmonic theory of Allen and Feldman, in r²SCAN+rVV10 without spin, by our plane-wave PAW DFT code. That relaxed the cell's atoms again at its volume, to 0.003 eV/Å, and found its force constants by perturbation theory, at 500 eV and Γ. They were interpolated to 4×4×4 wavevectors, with the long-ranged forces of the Born charges. A mode's diffusivity sums its couplings to the others by the heat flux, and we gave that sum's delta function a Gaussian's standard deviation of 1.1 meV, which is four spacings of the lower half of the modes. The modes have Bose–Einstein statistics, and the structure is frozen at every temperature. Anharmonicity, the long free paths of sound waves, any electrons' heat and a film's interfaces are left out.", "known_error": "It usually reads low, and it failed its check on films. For about 55 bulk oxide glasses at room temperature, it gave a median 0.8 of the measured value, and 0.65 to 1.1 for eight in ten. About a quarter of those were measured as diffusivities, which we multiplied by our own heat capacities. For 19 oxide and nitride films the median was 0.8 too, but that range was 0.5 to 1.6, and it predicted the changes between one laboratory's films no better than assuming none. In–Zn and In–Ga–Zn oxides read 0.45 to 0.75, and no oxide of Hf or Zr could be checked. Other temperatures are nearly unchecked, and the cold values can be much lower still, as Si₃N₄'s was at 100 K.", "at_300_k_w_per_m_k": 0.829, "along_x_y_and_z_at_300_k_w_per_m_k": [0.77, 0.896, 0.82], "by_temperature_w_per_m_k": {"100 K": 0.438, "150 K": 0.593, "200 K": 0.7, "250 K": 0.775, "300 K": 0.829, "400 K": 0.895, "500 K": 0.932, "600 K": 0.954}}, "dielectric_response": {"method": "Perturbation theory in r²SCAN+rVV10 by our DFT code, on a shifted 2×2×2 mesh, with the ions' part from the harmonic modes at Γ. One soft mode can dominate that part in a cell.", "known_error": "These weren't themselves checked against measurements. In 356 oxide cells both constants were a median 2% above those of a method in VASP, whose static constant erred by about 25% against measured oxides. That one was 1.6 to 1.8 times too high for five of nine films with much La or Zr, and only 0.4 to 0.6 of the four highest measured constants, those of Nb₂O₅, SrTa₂O₆, LaLuO₃ and a bismuth borate.", "electronic_dielectric_constant": 4.03, "static_dielectric_constant": 12.8, "mean_born_charges_e": {"Ga": 3.05, "In": 3.32, "O": -2.04, "Sn": 4.06}}, "run_times": ["r²SCAN+rVV10 relaxation, perturbation theory with a field and Allen–Feldman sums in our DFT code (99 atoms): 578 s on 16 vCPUs (AMD EPYC)."]}